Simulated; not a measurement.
{"formula": "Ba2MnTe3", "space_group": "Pnma", "property": "altermagnetism and spin splitting", "method": {"name": "r²SCAN+rVV10", "program": "dft", "known_error": "Its classing of a given order agreed with a second analysis for all 137 antiferromagnets in our tests, so it is as sure as the calculated order and structure."}, "notes": ["The values leave out spin–orbit coupling.", "The remaining notes are on the crystal's structure and ground state.", "Without a U, the gap in r²SCAN+rVV10 of a compound with moments on an open d shell can be several times too narrow.", "With spin–orbit coupling a gap in r²SCAN+rVV10 is usually too narrow, so it needn't be nearer the real one than the gap without.", "r²SCAN+rVV10 can choose the wrong magnetic order, or give one to a crystal that really has none."], "caution": "The crystal's structure or ground state is in some doubt; see the notes after the results.", "values": {"is_altermagnet": false, "largest_spin_moment_within_a_sphere_μB": 4.3, "best_other_order_less_best_altermagnet_meV_per_magnetic_atom": -29}, "structure": {"cell": {"a": 9.706, "b": 4.737, "c": 18.956}, "sites": [["Ba", "4c", 0.0805, 0.25, 0.2121], ["Ba", "4c", 0.2481, 0.25, 0.9583], ["Mn", "4c", 0.1309, 0.25, 0.6354], ["Te", "4c", -0.0001, 0.25, 0.3993], ["Te", "4c", 0.186, 0.25, 0.7757], ["Te", "4c", 0.3802, 0.25, 0.5714]], "relaxed_in": "r²SCAN+rVV10", "starting_structure": "a measured one from the Crystallography Open Database"}, "ground_state": {"method": "r²SCAN+rVV10", "program": "dft", "energy_above_hull_meV_per_atom": 0, "magnetic_order": "antiferromagnetic"}, "notes_on_the_results": {"notes": ["In the calculated order, spins are opposed in all of the Mn–Mn pairs at 4.74 Å and in half at 6.20 Å. The real crystal's pattern can be another.", "It isn't an altermagnet, since a translation takes one spin's atoms to the other's, which makes the two spins' bands the same at every k-point. Of the orders that were searched, the best altermagnet lies 29 meV per Mn higher. That compares the best order of each sort on the structure and k-points of the search's rougher runs, and so leaves out what each gains by relaxing.", "The remaining notes are on the crystal's structure and ground state.", "The ground state's band edges weren't searched for again with spin–orbit coupling, so its gap with that may be too wide."]}}